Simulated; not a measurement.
{"fragment": "SiH3Cl", "formula": "SiH3Cl", "covered_by": "(Cp)*, 6 in the cell, or 3.6 a nm²", "abbreviations": {"Cp": "cyclopentadienyl, C5H5"}, "face": "tetragonal MoSi₂(112)", "about": "Part of a network of reactions for the thermal atomic layer deposition of MoSi2 on itself. The slab was cut from the crystal at rev-vdW-DF2's lattice (a = 3.215, c = 7.867 Å), and is 8.3 Å thick, with its lowest 57% of atoms held and Si outermost. In rev-vdW-DF2 it had the lowest surface energy of 19 endings of 9 low-index faces that aren't polar, each in its smallest cell, at chemical potentials midway between those of the film's equilibria with its two neighbouring solids. In rev-vdW-DF2's tests of this slab with Cl, CO and an adatom, a finer k-mesh than the energies' moved an energy of adsorption by up to 0.02 eV (1.8%), a wider cell (where the site was the same) by 0.03 eV (2.3%), and more held layers by 0.09 eV (7.4%), where the percentages are of those energies' mean size. Its outer atoms shift off their symmetric places, in patterns that lie within 0.02 eV a cell of one another. The film is taken to be this form of the crystal, though it may grow in another, or be amorphous.", "method": "Plane-wave PAW DFT in our DFT code. rev-vdW-DF2 made the structures and vibrations, from starts that learned potentials proposed, and r²SCAN+rVV10, optB88-vdW and RPBE are single points on those structures. optB88-vdW is close kin to rev-vdW-DF2, so their agreement shows little. RPBE has no dispersion, so it binds large fragments too weakly, to the slab and to each other. A star marks what is adsorbed. Energies are electronic, with no zero-point energy unless they say so. PET-MAD ran with D3 dispersion. The slab is Mo32Si80, with its lowest 64 atoms held, in a cell of 1.65 nm² by 30 Å, with a dipole correction. Its k-mesh is 2×2 shifted for structures and 2×2 shifted for energies, which are extrapolated from a Gaussian smearing of 0.2 eV. Each energy had a search for lower electronic states. rev-vdW-DF2's also tested for a magnet, and the other methods have spin only where it found one. In a bond or a structure the slab's atoms are marked (s) and the layer's (l), and z is from the slab's highest atom under the layer alone. Atoms count as bonded within 1.22 times the sum of their covalent radii plus 0.1 Å, and hollows of different stacking aren't told apart. Wavenumbers are with the slab held still, so by the reduced mass the stretch of a bond to one of its atoms is too low, by up to about half where that atom is much the lighter. The layer is held still too, so the stretch of a heavy atom's bond to one of its light atoms can be several times too low. The layer's copies are spectators, and whatever the equation names is added to them. Every structure has that same count, which stay whole on the slab but are arranged anew, and its energy is taken against the layer alone, as its own search arranged it, which needn't be the lowest way. What is added can squeeze the spectators into the rest of a small cell, which can cost more than on a wide face at this coverage. Only a metal atom that is added, bare or in a complex, may bond to spectators, and not if one of its ligands is their like. Any other bond to one counts as another species, and so as another step. Whether such a layer would form, or last at a process's temperature, isn't tested here.", "the_layer_alone_in_rev-vdW-DF2": {"copies_by_their_bonds": {"C to 1 Si": 6}}, "known_errors": ["Against 9 binding energies of H, O and small molecules on Ru, Rh and Ir, derived from measurements, the mean absolute error was 0.33 eV (29% of the mean size) in rev-vdW-DF2, 0.49 (43%) in r²SCAN+rVV10, 0.33 (29%) in optB88-vdW and 0.29 (25%) in RPBE. In rev-vdW-DF2, all of them were too strong. RPBE's error is mostly that of NH₃ and two alkanes, which it binds too weakly or not at all. In rev-vdW-DF2, 7 differences between them of over 0.2 eV (0.61 on average) were 25% off, and 100% had the right sign. So rev-vdW-DF2 missed our pass mark (0.2 eV and 25%, with differences under 50% off and 85% right in sign). Trends between faces are barely tested. No measured case had a halogen, a precursor or a large ligand, or was on Mo or a compound.", "That check is of clean faces. Among spectators only two values were checked, water's binding among O on Ru and CO's barrier to burning among O on Rh (with 0.44 of a layer, against the measured 0.5), and the mean absolute error was 0.18 eV (20% of the mean size) in rev-vdW-DF2, 0.33 (37%) in r²SCAN+rVV10, 0.18 (21%) in optB88-vdW and 0.27 (30%) in RPBE. These are too few for a pass.", "A lower arrangement may exist. A fragment that is no step's reactant has seldom had such a start.", "Of 161 random states and tops on covered faces, a search twice as long from another seed found one lower by over 0.1 eV for 29 (18%), by 1.12 eV at most, and only a higher one for 25. It found one for 1 of the 2 that had none.", "In 14 random cases with no spin in the narrower cells, VASP's r²SCAN+rVV10 gave the saddles' heights over their two ends within 0.008 eV of this program's on average (1.0% of their mean size), and 0.04 eV at worst."], "search": "The learned potential PET-MAD relaxed 56 starts, and then 32 changes to the lowest. The starts brought the free molecule down onto the layer or into a hole in it, or took its poses from the clean face, so a lower form may lie behind a barrier. Some were set aside, as two spectators came within bonding distance (1 start); a spectator rose out of contact with the slab (1 start). Another learned potential relaxed the lowest again. DFT relaxed 5 of the proposed structures.", "reaction": "SiH3Cl(g) → SiH3Cl*", "its_energy_eV": {"covered": {"rev-vdW-DF2": -0.29, "r²SCAN+rVV10": -0.32, "optB88-vdW": -0.4, "RPBE": 0.23, "range": "0.63 eV, 203% of their mean size (0.11 eV without RPBE)", "signs": "differ, but only by RPBE's"}, "clean": {"rev-vdW-DF2": -0.34, "r²SCAN+rVV10": -0.35, "optB88-vdW": -0.4, "RPBE": 0.14}}, "rise_from_the_clean_face_eV": {"rev-vdW-DF2": 0.05, "r²SCAN+rVV10": 0.03, "optB88-vdW": -0.01, "RPBE": 0.09, "range": "0.10 eV, of values near zero (0.06 eV without RPBE)", "signs": "too near zero to tell"}, "in_rev-vdW-DF2": {"bonded": "it lies clear of the slab", "bonded_on_the_clean_face": "no bond to the slab", "bonds_to_the_slab_Å": "none, and the nearest contact is 3.94 Å", "own_bonds_Å": {"Si1–H2": 1.49, "Si1–H3": 1.49, "Si1–H4": 1.49, "Si1–Cl5": 2.08}, "bader_charge_e": -0.02, "bader_charges_e": {"Si1": 2.69, "H2": -0.64, "H3": -0.64, "H4": -0.66, "Cl5": -0.76}, "work_function_eV": {"the_layer_alone": 4.54, "with_it": 4.68}, "wavenumbers_cm-1": "19 29 45 87 113 226 510 655 676 891 915 925 2170 2190 2203", "to_the_nearest_spectators_Å": ["Si1–H(l) 2.99", "Cl5–H(l) 3.26", "Si1–C(l) 3.31"], "structure_Å": "Si1 0.00 0.00 4.87; H2 -0.36 -1.37 5.33; H3 1.42 0.32 5.15; H4 -0.31 0.16 3.42; Cl5 -1.19 1.36 5.88; H(l) -1.93 -1.46 3.11; H(l) -1.86 2.36 2.85; C(l) 1.81 -1.78 2.74"}, "notes": ["Some of the clean face's values are from a cell of another width."], "run_times": ["a search for a fragment's layers with the learned potential PET-MAD (212 atoms): 7,600 s on 16 vCPUs (AMD EPYC).", "anneals by molecular dynamics, and relaxations with a learned potential, and not DFT (172 atoms): 122 s on one shared H100.", "relaxations with a learned potential, and not DFT, 2 runs (172 to 177 atoms): 3 to 4 s each on one shared H100.", "rev-vdW-DF2 relaxation of a slab in our DFT code, 10 runs (172 to 177 atoms): 297 to 987 s each on 16 vCPUs (AMD EPYC, Intel Xeon).", "rev-vdW-DF2 single point on a slab in our DFT code, with a search for lower electronic states, 4 runs (172 to 177 atoms): 52 to 389 s each on 16 vCPUs (AMD EPYC).", "a search for a fragment's poses with the learned potential PET-MAD (117 atoms): 269 s on 16 vCPUs (Intel Xeon).", "a search for a fragment's poses among spectators with the learned potential PET-MAD (177 atoms): 1,388 s on 16 vCPUs (Intel Xeon).", "r²SCAN+rVV10 single point on a slab in our DFT code, with a search for lower electronic states, 2 runs (172 to 177 atoms): 178 to 218 s each on 16 vCPUs (Intel Xeon).", "optB88-vdW single point on a slab in our DFT code, with a search for lower electronic states, 2 runs (172 to 177 atoms): 80 to 92 s each on 16 vCPUs (Intel Xeon).", "RPBE single point on a slab in our DFT code, with a search for lower electronic states, 2 runs (172 to 177 atoms): 67 to 71 s each on 16 vCPUs (Intel Xeon).", "rev-vdW-DF2 force constants of an adsorbate by finite differences in our DFT code (177 atoms): 1,034 s on 16 vCPUs (Intel Xeon)."]}